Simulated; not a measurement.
{"formula": "CaFe2O(BO3)2", "space_group": "R32", "property": "altermagnetism and spin splitting", "method": {"name": "r²SCAN+U (U = 2.5 eV on Fe)", "program": "dft", "known_error": "Its classing of a given order agreed with a second analysis for all 137 antiferromagnets in our tests, so it is as sure as the calculated order and structure."}, "notes": ["These values belong to the calculated collinear order, which may well not be the real one, and another order would have others.", "The remaining notes are on the crystal's structure and ground state.", "In our tests on oxides, the gap in r²SCAN with a U missed measured ones by 0.5 eV on average, and was about as often too wide as too narrow.", "r²SCAN+U can choose the wrong magnetic order, or give one to a crystal that really has none."], "structure": {"cell": {"a": 4.927, "c": 24.367}, "sites": [["Ca", "3a", 0, 0, 0], ["Fe", "6c", 0, 0, 0.4271], ["B", "6c", 0, 0, 0.2702], ["O", "3b", 0, 0, 0.5], ["O", "18f", 0.0145, 0.7289, 0.2716]], "relaxed_in": "r²SCAN+U (U = 2.5 eV on Fe)", "starting_structure": "a calculated one from the Alexandria database"}, "values": {"is_altermagnet": false, "largest_spin_moment_within_a_sphere_μB": 3.68, "best_other_order_less_best_altermagnet_meV_per_magnetic_atom": -3.2}, "ground_state": {"method": "r²SCAN+U", "program": "dft", "energy_above_hull_meV_per_atom": 73, "magnetic_order": "antiferromagnetic"}, "notes_on_the_results": {"notes": ["In the calculated order, spins are opposed in all of the Fe–Fe pairs at 3.55 Å and in 2/3 at 4.93 Å. The real crystal's pattern can be another.", "It isn't an altermagnet, since a translation takes one spin's atoms to the other's, which makes the two spins' bands the same at every k-point. Of the orders that were searched, the best altermagnet lies 3.2 meV per Fe higher. That compares the best order of each sort on the structure and k-points of the search's rougher runs, and so leaves out what each gains by relaxing."]}}